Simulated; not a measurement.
{"formula": "MgNiSiO4", "space_group": "Pnma", "property": "refractive index and optical absorption", "method": {"name": "r²SCAN+U by independent particles, moved to HSE06's gap, without excitons, local fields, phonons or spin–orbit coupling", "program": "dft", "known_error": "We have no test on magnets, and in our tests on 54 other crystals with direct gaps over 1.2 eV, it missed the refractive index measured below the gap by 3% on average."}, "notes": ["In a magnet one shift for all transitions is crude, and those within an ion's own shell, which colour many such crystals, are missing.", "The onsets share the error of HSE06's gap. In our tests on 44 magnetic insulators of 3d metals, HSE06 missed the measured gap, mostly an edge of absorption, by 0.7 eV on average, and was usually too wide.", "The remaining notes are on the crystal's structure and ground state.", "In our tests on oxides of divalent Mn or Ni, the gap in r²SCAN with a U was mostly too narrow, by up to 1.8 eV.", "r²SCAN+U can choose the wrong magnetic order, or give one to a crystal that really has none."], "structure": {"cell": {"a": 10.207, "b": 5.944, "c": 4.739}, "sites": [["Mg", "4c", 0.2246, 0.25, 0.4883], ["Ni", "4a", 0, 0, 0], ["Si", "4c", 0.407, 0.25, 0.9243], ["O", "4c", 0.0551, 0.25, 0.7188], ["O", "4c", 0.4065, 0.25, 0.266], ["O", "8d", 0.1627, 0.5319, 0.2754]], "relaxed_in": "r²SCAN+U (U = 2.4 eV on Ni)", "starting_structure": "a calculated one from the Open Quantum Materials Database"}, "values": {"refractive_index_at_long_wavelengths": 1.72, "electronic_permittivity": 2.97, "refractive_index_at_589_nm": 1.74, "refractive_index_at_589_nm_by_polarisation": {"along a": 1.71, "along b": 1.74, "along c": 1.77}, "birefringence_at_long_wavelengths": 0.056, "birefringence_at_589_nm": 0.06, "abbe_number": 58, "onset_of_direct_absorption_at_1_per_μm_eV": 5.68, "onset_above_band_gap_eV": 0.35, "onset_of_direct_absorption_at_10_per_μm_eV": 6.15, "direct_absorption_at_589_nm_per_μm": 0, "efficiency_of_an_ideal_solar_cell_0.5_μm_thick_by_direct_absorption_percent": 0.0}, "ground_state": {"method": "r²SCAN+U", "program": "dft", "energy_above_hull_meV_per_atom": 0, "magnetic_order": "antiferromagnetic"}, "notes_on_the_results": {"notes": ["Every transition is moved up by 1.30 eV, which makes the least direct gap 5.34 eV, as in HSE06. That is also its band gap.", "The transition across r²SCAN+U's least direct gap is forbidden or nearly so: its Kane energy 2|p|²/m is under 0.01 eV. The first transition at that point whose mean Kane energy is 1 eV or more lies 1.60 eV higher.", "Direct absorption that is under 1 per μm, but can still matter in a thick piece, begins at the least direct gap of 5.34 eV.", "Some polarisation reaches 1 per μm at 5.63 eV, and at 5.78 eV all of them do, a spread of 0.15 eV. By axis, it is first reached at 5.78 eV along a, 5.71 eV along b and 5.63 eV along c.", "Up to 12 eV, the mean ε₂, smoothed by 0.1 eV, has a peak of 1.6 at 7.0 eV."]}, "run_times": {"this_property": ["HSE06 single point with band energies (56 atoms, 8 k-points, bands at 4 k-points, spin-polarised): 65 s on 32 vCPUs (AMD EPYC).", "r²SCAN+U single point with independent-particle optics (56 atoms, 72 k-points, 36-point k-mesh for the optics, 402 bands, k·p interpolation between the k-points, spin-polarised): 3.6 min on 16 vCPUs (AMD EPYC).", "r²SCAN+U single point with independent-particle optics (56 atoms, 72 k-points, 1 k-point for the optics, 126 empty bands, spin-polarised): 2.5 min on 16 vCPUs (AMD EPYC).", "Together these used 2.2 vCPU-hours."]}}